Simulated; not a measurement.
{"formula": "Y6As2PTe3", "space_group": "C2/m", "property": "relaxed structure and formation energy", "method": {"name": "r²SCAN+rVV10", "program": "dft"}, "notes": ["A learned potential took the relaxation's first steps, and DFT finished it. No distortion of lower symmetry was looked for, except any that an order of spins or orbitals brings, so the crystal may be unstable against one.", "The values with spin–orbit coupling rest on a further run, with no atom moved. All the others leave it out.", "The hull is built from a list of measured and predicted phases of these elements, in the same method. Most of those were relaxed by a learned potential and then loosely by DFT, which in a few left the potential's cell as it was.", "In our tests the cohesive energies of 22 transition metals missed by 0.4 eV per atom on average, and a compound carries its elements' errors in proportion.", "The states at the Fermi level are averaged over about 0.1 eV.", "A label such as Y1 counts that element's sites, in the structure's order.", "Our list of phases has no other structure of this formula, so none was compared."], "values": {"formation_energy_eV_per_atom": -1.792, "energy_above_hull_meV_per_atom": 12, "cohesive_energy_eV_per_atom": 5.4, "band_gap_eV": 0.0, "states_at_fermi_level_per_eV_per_atom": 0.35, "unenhanced_sommerfeld_coefficient_mJ_per_K2_per_mol_of_atoms": 0.83, "density_g_per_cm3": 5.76, "volume_Å3_per_atom": 26.35, "magnetic_order": "none", "formation_energy_with_spin_orbit_eV_per_atom": -1.788, "band_gap_with_spin_orbit_eV": 0.0, "states_at_fermi_level_with_spin_orbit_per_eV_per_atom": 0.35, "dimensions_of_bonding": 3, "is_polar": false, "nearest_neighbours_Å": {"Y–P": 2.77, "Y–As": 2.85, "Y–Te": 3.1}, "neighbours": {"Y1": "1 P at 2.77 Å, 2 As at 2.86 Å and 3 Te (2 at 3.11 and 1 at 3.16 Å) [YPAs₂Te₃ octahedron, angles 82 to 95°]", "Y2": "3 As (2 at 2.85 and 1 at 2.87 Å) and 3 Te (1 at 3.10 and 2 at 3.11 Å) [YAs₃Te₃ octahedron, angles 84 to 94°]", "Y3": "2 P at 2.80 Å, 1 As at 2.88 Å and 3 Te (1 at 3.12 and 2 at 3.17 Å) [YP₂AsTe₃ octahedron, angles 82 to 96°]", "As": "6 Y at 2.85 to 2.88 Å", "P": "6 Y (2 at 2.77 and 4 at 2.80 Å)", "Te1 and Te2": "6 Y at 3.10 to 3.17 Å"}, "shortest_distances_of_other_pairs_Å": {"Y–Y": 3.76}, "lowest_mixture_of_other_formulas": [{"formula": "Y2AsTe", "space_group": "P6_3/mmc", "share_of_atoms": 0.667, "formation_energy_eV_per_atom": -1.787, "structure_is_by_analogy": true}, {"formula": "Y2PTe", "space_group": "P6_3/mmc", "share_of_atoms": 0.333, "formation_energy_eV_per_atom": -1.838, "structure_is_by_analogy": true}], "energy_above_that_mixture_meV_per_atom": 12}, "structure": {"cell": {"a": 18.505, "b": 4.156, "c": 8.522, "beta": 105.25}, "sites": [["Y", "4i", 0.1552, 0, 0.0963], ["Y", "4i", 0.173, 0, 0.5646], ["Y", "4i", 0.4944, 0, 0.7768], ["As", "4i", 0.3335, 0, 0.6675], ["P", "2a", 0, 0, 0], ["Te", "2c", 0, 0, 0.5], ["Te", "4i", 0.3317, 0, 0.1667]], "relaxed_in": "r²SCAN+rVV10", "before_relaxation": {"source": "a calculated one from the Alexandria database", "space_group": "C2/m", "cell": {"a": 18.624, "b": 4.18, "c": 8.564, "beta": 105.32}, "sites": [["Y", "4i", 0.1547, 0, 0.0959], ["Y", "4i", 0.173, 0, 0.5649], ["Y", "4i", 0.4943, 0, 0.7768], ["As", "4i", 0.3335, 0, 0.6677], ["P", "2a", 0, 0, 0], ["Te", "2c", 0, 0, 0.5], ["Te", "4i", 0.3316, 0, 0.1662]]}}, "notes_on_the_results": {"notes": ["Through its 2 As, 1 P and 3 Te, Y1 shares edges with 12 Y, and corners with 6 Y (Y–P/As/Te–Y 177 to 180°). Through its 3 As and 3 Te, Y2 shares edges with 12 Y, and corners with 6 Y (Y–As/Te–Y 177 to 180°). Through its 1 As, 2 P and 3 Te, Y3 shares edges with 12 Y, and corners with 6 Y (Y–P/As/Te–Y 178 to 180°).", "The formation energy is relative to hcp Y (ferromagnetic in r²SCAN+rVV10, unlike the real metal; the moments lower that metal by about 40 meV per Y atom), grey As, black P (measured enthalpies usually start from red P or else from white P, which lies higher) and trigonal Te.", "No lower state came from starting with parallel spins."], "on_the_method": {"known_error": "On compounds with a large volume per atom in our tests, it missed measured formation enthalpies by 0.06 eV per atom and volumes by 1.7% on average. Its competing phases and elements may have used any of our builds. Put on one zero, their energies agreed within 0.13 meV per atom in nine of ten, but about one magnetic run in fifty ended in another state."}}, "run_times": {"relaxation_and_ground_state": ["The learned potential PET-MAD, first guess at the structure, which DFT may not use (12 atoms): 16 s on 4 vCPUs (AMD EPYC).", "r²SCAN+rVV10 single point (12 atoms, 36 k-points, spin-polarised): 23 s on 4 vCPUs (AMD EPYC).", "r²SCAN+rVV10 single point, 4 runs (12 atoms): from 6 s (108 k-points, light settings) to 14 s (288 k-points) on 16 vCPUs (AMD EPYC), summing to 45 s.", "r²SCAN+rVV10 relaxation (12 atoms, 135 k-points, 5 steps): 15 s on 16 vCPUs (AMD EPYC).", "r²SCAN+rVV10 single point with band energies (12 atoms, 160 k-points, bands at 225 k-points): 22 s on 16 vCPUs (AMD EPYC).", "r²SCAN+rVV10 single point with density of states (12 atoms, 80 k-points, 640-point k-mesh for the density of states): 17 s on 16 vCPUs (AMD EPYC).", "r²SCAN+rVV10+SOC single point with density of states (12 atoms, 80 k-points, 640-point k-mesh for the density of states): 75 s on 16 vCPUs (AMD EPYC).", "Together these used 49 vCPU-minutes."]}}